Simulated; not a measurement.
{"material": "amorphous SiO₂/largely crystalline HfO₂ with an oxide layer of 75% Gd and 25% B", "family": "dipole layers between amorphous silica and largely crystalline hafnia", "design": {"dopant": "B", "codopant": "Gd", "share": 75}, "added_cations_1e14_per_cm2": {"B": 1.81, "Gd": 5.44}, "method": "Learned potentials made this structure. NEP89 quenched the two films, and PET-MAD relaxed them, and then, with every mass set to 25 u, melted the middle of the stack at 5000 K, held it at 3200 K for 4.5 ps, cooled it to 1400 K in 9 ps and then to 100 K, and relaxed it. r²SCAN in VASP at 420 eV (PAW, Γ point, dipole correction) then relaxed it for up to 12 steps, towards 0.12 eV/Å. Atoms tagged 0 stayed where the potentials put them, and those tagged 2 moved as one body. A threshold shift is the vacuum step of a blank, which is the same stack with a layer of HfO₂, less this stack's. The learned potential is poor for open 4f shells, so it melted Y in place of Gd, and only the DFT relaxation tells the two apart. There Gd is trivalent, with its 4f electrons held in the core, so their levels are left out of the gap. Our DFT code has no PAW file of Eu, Gd or Yb with 4f in the core, so VASP calculated these cells. The undoped ones are our DFT code's.", "check_against_measurements": "This method missed its check: for six elements, differences between mean shifts were 0.32 V off, where 0.25 was allowed and predicting no change gives 0.44. That supports a large change's direction, and not its size. The other quantities are unchecked. No measured shift was compared for B. Measured with Gd alone, in other stacks: about −0.35 V from a cap of unknown dose, though +0.11 V without the gate's silicon overlayer (Caraveo-Frescas et al., Applied Physics Letters, 2012).", "limits": "There is no silicon channel, gate metal or fixed charge, and the layer was put at the interface by hand. The potentials have no explicit long-range electrostatics. PET-MAD's energies favour large dipoles more than r²SCAN's do, so it probably exaggerates differences between layers. The slab's free faces can set its gap. The melt's height is fixed by an assumed volume for each oxide, which the added thickness mostly repeats.", "note": "This is one small glass. Its step scatters from glass to glass by 0.6 to 1.2 V, depending on the layer, so only the mean of many is a prediction. A state's shares are of its weight inside VASP's PAW spheres, and another division would give other shares.", "zero_of_the_shifts": "The blank only adds HfO₂ to HfO₂, which should shift nothing, yet its vacuum step lies 0.26 ± 0.05 V from that of the stack with no layer, for an unknown cause. So the zero of these shifts is unsure by about that much, and those from the blank were mostly more negative than the measured ones.", "threshold_shift_of_all_cells_V": {"mean": -0.361, "standard_error": 0.087, "cells": 128, "mean_from_the_stack_with_no_layer": -0.096}, "r2SCAN": {"vacuum_step_hafnia_less_silica_eV": -2.018, "slab_gap_eV": 4.258, "highest_filled_state_shares": {"O": 0.99, "Si": 0.0, "Hf": 0.0, "Gd": 0.0, "B": 0.0}, "lowest_empty_state_shares": {"O": 0.14, "Si": 0.0, "Hf": 0.84, "Gd": 0.02, "B": 0.0}, "threshold_shift_V": 1.25, "largest_force_left_eV_per_angstrom": 0.311, "dopants": {"B": {"effective_coordination_number": 2.97, "oxygen_bond_angstrom": 1.388, "share_of_its_oxygens_on_Si": 0.17, "share_of_its_oxygens_on_Hf": 0.67}, "Gd": {"effective_coordination_number": 4.7, "oxygen_bond_angstrom": 2.268, "share_of_its_oxygens_on_Si": 0.4, "share_of_its_oxygens_on_Hf": 0.64}}, "Si_O_Si_bridges": 40, "oxygens_on_one_Si": 16, "O_O_bonds": 0}, "structure_from_the_learned_potentials": {"cell_angstrom": [10.5, 10.5, 29.0], "elements": "O Si Si O O Si Si O O Si O O O O O O Si Si O O O O O Si O O O O O Si O O Si Si Si O O O O O Si O Si O O Si O Si O O O O O O Si Si Si O Si O Si O O O O O Si Si Si O O O O O Hf O O O O O Hf O Hf O Hf O O O O Hf O O O O O Hf O Hf Hf O Hf O O Hf Hf O O O O Hf O O Hf O O Hf Hf O Hf Hf O Hf Hf O O O Hf O O O O Hf O Hf O O Hf Hf O O O O O O O O Gd Gd B O Gd O B O Gd O Gd O Gd O O O O O", "tags": "10001001011011011111001100001111101001110010110010011001110010110010011122221221212122121122222112222121121211221221121211111121211221122211111111111111111111111111", "positions_angstrom": [[0.029, 3.719, 12.605], [0.858, 0.258, 6.458], [0.683, 7.931, 6.11], [0.767, 7.976, 7.74], [5.667, 2.7, 17.763], [5.648, 7.048, 6.365], [1.409, 3.101, 6.523], [2.627, 3.014, 12.392], [6.904, 7.275, 5.312], [7.093, 2.822, 16.914], [10.345, 9.589, 12.268], [8.52, 2.298, 7.986], [5.285, 10.424, 11.463], [5.296, 3.041, 13.979], [2.857, 6.079, 7.83], [0.457, 6.492, 18.253], [1.579, 4.09, 12.986], [6.421, 3.983, 13.251], [8.932, 7.754, 11.204], [2.004, 8.921, 9.955], [10.346, 3.455, 6.265], [1.143, 9.414, 5.576], [10.11, 7.567, 14.136], [9.336, 9.329, 11.032], [4.306, 6.373, 5.709], [8.108, 4.556, 6.764], [7.948, 8.412, 7.397], [8.141, 2.042, 5.512], [8.0, 10.19, 11.282], [7.765, 2.66, 9.378], [8.756, 5.348, 11.691], [2.351, 4.452, 10.045], [5.252, 5.904, 11.429], [8.178, 8.204, 5.776], [6.578, 0.046, 10.57], [1.36, 10.481, 7.981], [1.685, 6.778, 5.582], [3.006, 1.637, 9.997], [6.393, 9.42, 9.387], [1.888, 5.695, 12.792], [8.206, 0.493, 6.066], [6.148, 6.028, 7.513], [9.04, 3.754, 11.936], [6.993, 0.261, 7.161], [0.623, 10.118, 14.646], [2.999, 6.783, 13.416], [1.627, 2.932, 8.11], [8.802, 3.104, 6.589], [9.971, 9.536, 9.578], [5.395, 8.51, 7.094], [6.852, 3.969, 9.015], [8.916, 3.005, 10.504], [4.472, 6.087, 10.03], [9.749, 0.4, 6.58], [2.838, 5.842, 6.236], [2.76, 3.004, 9.261], [8.132, 6.46, 10.693], [6.646, 6.794, 11.322], [6.639, 9.308, 7.829], [1.596, 1.596, 5.89], [10.067, 9.225, 13.853], [2.412, 4.269, 5.95], [4.417, 6.534, 12.662], [6.787, 1.51, 9.901], [9.667, 7.594, 5.587], [8.064, 9.692, 5.071], [3.462, 5.228, 9.09], [0.899, 9.18, 8.831], [7.376, 5.182, 8.081], [8.242, 6.114, 9.131], [8.48, 2.652, 17.775], [4.063, 3.787, 8.554], [4.568, 6.58, 22.117], [4.238, 8.33, 23.928], [3.09, 10.08, 23.502], [7.047, 4.83, 23.882], [1.964, 3.69, 14.583], [9.491, 8.333, 23.925], [7.09, 10.083, 21.923], [3.187, 0.264, 13.311], [0.426, 1.33, 22.396], [3.17, 1.413, 19.886], [5.683, 4.829, 22.404], [5.893, 8.306, 20.22], [3.093, 3.08, 23.5], [1.795, 4.835, 23.878], [8.47, 9.454, 14.182], [7.096, 6.574, 21.921], [2.939, 3.465, 18.088], [7.23, 10.016, 19.761], [4.566, 3.08, 22.109], [4.564, 10.083, 22.118], [9.817, 6.584, 22.113], [1.794, 1.33, 23.868], [9.49, 4.835, 23.929], [9.846, 1.276, 18.538], [6.009, 10.104, 17.976], [8.346, 6.58, 23.505], [5.681, 1.332, 22.407], [9.488, 1.326, 23.924], [8.344, 3.081, 23.511], [6.941, 7.826, 15.793], [1.84, 3.084, 21.916], [1.823, 3.045, 19.812], [3.507, 2.196, 13.994], [7.096, 3.081, 21.924], [1.226, 4.872, 20.327], [9.816, 3.084, 22.12], [8.643, 5.261, 19.524], [1.519, 3.114, 16.563], [9.81, 10.08, 22.107], [7.049, 8.33, 23.874], [9.21, 4.693, 17.759], [1.84, 10.077, 21.915], [1.845, 6.58, 21.916], [4.681, 1.145, 18.567], [7.221, 6.542, 19.898], [4.235, 1.335, 23.928], [2.096, 10.119, 19.857], [3.092, 6.579, 23.503], [5.756, 0.968, 20.179], [1.699, 10.28, 16.35], [1.883, 6.677, 19.717], [3.415, 6.345, 18.395], [8.377, 8.251, 19.557], [7.046, 1.699, 15.798], [0.431, 4.834, 22.401], [3.105, 8.398, 19.971], [1.797, 8.332, 23.873], [3.242, 9.416, 15.28], [0.474, 1.457, 16.63], [8.344, 10.08, 23.504], [7.047, 1.334, 23.883], [10.033, 8.365, 18.346], [0.299, 3.234, 18.448], [4.237, 4.826, 23.923], [0.43, 8.334, 22.397], [5.679, 8.331, 22.404], [2.942, 1.679, 15.869], [7.227, 4.451, 16.833], [5.731, 5.133, 20.067], [0.666, 1.381, 20.24], [0.797, 8.495, 16.683], [2.784, 8.43, 13.094], [6.851, 5.34, 14.007], [5.717, 4.404, 11.805], [7.431, 10.12, 16.015], [7.882, 7.161, 13.803], [7.318, 7.092, 16.877], [8.816, 10.04, 17.62], [0.891, 6.611, 15.75], [6.356, 6.797, 17.874], [3.064, 9.516, 13.953], [8.657, 6.778, 17.089], [4.552, 8.284, 18.396], [7.844, 3.206, 12.894], [4.971, 4.828, 18.114], [0.598, 8.337, 20.166], [3.173, 10.322, 11.049], [8.572, 0.885, 19.94], [0.12, 4.611, 16.238], [2.899, 6.556, 14.991], [3.29, 10.164, 18.004], [0.714, 10.168, 18.405]]}, "structure_after_r2SCAN": {"cell_angstrom": [10.5, 10.5, 29.0], "elements": "O Si Si O O Si Si O O Si O O O O O O Si Si O O O O O Si O O O O O Si O O Si Si Si O O O O O Si O Si O O Si O Si O O O O O O Si Si Si O Si O Si O O O O O Si Si Si O O O O O Hf O O O O O Hf O Hf O Hf O O O O Hf O O O O O Hf O Hf Hf O Hf O O Hf Hf O O O O Hf O O Hf O O Hf Hf O Hf Hf O Hf Hf O O O Hf O O O O Hf O Hf O O Hf Hf O O O O O O O O Gd Gd B O Gd O B O Gd O Gd O Gd O O O O O", "tags": "10001001011011011111001100001111101001110010110010011001110010110010011122221221212122121122222112222121121211221221121211111121211221122211111111111111111111111111", "positions_angstrom": [[-0.126, 3.852, 12.627], [0.858, 0.258, 6.458], [0.683, 7.931, 6.11], [0.767, 7.976, 7.74], [5.175, 3.087, 17.482], [5.648, 7.048, 6.365], [1.409, 3.101, 6.523], [2.459, 3.157, 12.445], [6.904, 7.275, 5.312], [6.665, 3.254, 16.787], [10.31, 9.638, 12.176], [8.52, 2.298, 7.986], [5.256, 10.463, 11.484], [5.055, 3.193, 13.952], [2.857, 6.079, 7.83], [-0.23, 6.821, 18.062], [1.411, 4.279, 12.973], [6.252, 4.076, 13.234], [8.853, 7.8, 11.192], [1.967, 8.928, 9.993], [10.346, 3.455, 6.265], [1.143, 9.414, 5.576], [10.073, 7.748, 14.152], [9.285, 9.356, 10.956], [4.306, 6.373, 5.709], [8.108, 4.556, 6.764], [7.948, 8.412, 7.397], [8.141, 2.042, 5.512], [7.977, 10.255, 11.213], [7.739, 2.652, 9.37], [8.585, 5.383, 11.691], [2.186, 4.515, 10.045], [5.151, 6.014, 11.418], [8.178, 8.204, 5.776], [6.528, 0.069, 10.545], [1.36, 10.481, 7.981], [1.685, 6.778, 5.582], [2.841, 1.691, 10.152], [6.36, 9.424, 9.384], [1.802, 5.872, 12.834], [8.206, 0.493, 6.066], [6.148, 6.028, 7.513], [8.884, 3.805, 11.951], [6.993, 0.261, 7.161], [0.481, 10.352, 14.497], [2.969, 6.886, 13.478], [1.627, 2.932, 8.11], [8.802, 3.104, 6.589], [9.935, 9.523, 9.51], [5.395, 8.51, 7.094], [6.852, 3.969, 9.015], [8.836, 2.994, 10.551], [4.325, 6.173, 10.052], [9.749, 0.4, 6.58], [2.838, 5.842, 6.236], [2.658, 3.035, 9.348], [8.037, 6.516, 10.683], [6.539, 6.876, 11.254], [6.639, 9.308, 7.829], [1.596, 1.596, 5.89], [9.974, 9.357, 13.754], [2.412, 4.269, 5.95], [4.335, 6.687, 12.644], [6.718, 1.522, 9.853], [9.667, 7.594, 5.587], [8.064, 9.692, 5.071], [3.364, 5.255, 9.136], [0.899, 9.18, 8.831], [7.376, 5.182, 8.081], [8.21, 6.136, 9.132], [7.998, 3.151, 17.738], [4.012, 3.793, 8.72], [3.941, 6.971, 21.869], [3.61, 8.72, 23.68], [2.462, 10.47, 23.254], [6.419, 5.221, 23.634], [1.745, 3.914, 14.578], [8.864, 8.723, 23.677], [6.462, 10.474, 21.674], [3.157, 0.374, 13.527], [-0.202, 1.721, 22.147], [2.579, 1.775, 19.732], [5.055, 5.22, 22.155], [5.254, 8.698, 19.972], [2.465, 3.47, 23.251], [1.167, 5.226, 23.63], [8.372, 9.59, 14.046], [6.468, 6.965, 21.672], [2.5, 3.738, 17.933], [6.506, 10.397, 19.522], [3.938, 3.471, 21.861], [3.936, 10.473, 21.869], [9.189, 6.974, 21.864], [1.166, 1.721, 23.62], [8.863, 5.226, 23.68], [9.31, 1.656, 18.287], [5.398, 10.569, 17.738], [7.718, 6.971, 23.257], [5.053, 1.723, 22.159], [8.861, 1.716, 23.675], [7.716, 3.472, 23.262], [6.398, 8.223, 15.484], [1.213, 3.475, 21.668], [1.282, 3.393, 19.622], [3.277, 2.368, 14.05], [6.468, 3.471, 21.676], [0.684, 5.246, 20.078], [9.189, 3.475, 21.872], [8.047, 5.758, 19.281], [1.053, 3.427, 16.43], [9.182, 10.471, 21.859], [6.422, 8.72, 23.626], [8.742, 5.178, 17.575], [1.213, 10.468, 21.667], [1.217, 6.97, 21.667], [4.054, 1.622, 18.316], [6.561, 6.974, 19.631], [3.607, 1.725, 23.68], [1.534, 10.48, 19.665], [2.465, 6.97, 23.255], [5.148, 1.425, 19.939], [1.245, 10.626, 16.298], [1.247, 7.062, 19.476], [2.633, 6.714, 17.962], [7.716, 8.658, 19.191], [6.837, 2.131, 15.678], [-0.196, 5.225, 22.153], [2.498, 8.727, 19.662], [1.169, 8.723, 23.624], [2.924, 9.513, 15.5], [0.006, 1.786, 16.406], [7.716, 10.47, 23.256], [6.419, 1.725, 23.635], [9.435, 8.768, 18.101], [-0.154, 3.574, 18.218], [3.609, 5.216, 23.674], [-0.198, 8.724, 22.149], [5.051, 8.722, 22.155], [2.598, 1.911, 15.907], [6.756, 4.881, 16.68], [5.09, 5.565, 19.726], [0.058, 1.774, 20.018], [0.463, 8.801, 16.675], [2.705, 8.545, 13.278], [6.695, 5.433, 13.976], [5.563, 4.497, 11.789], [7.053, 10.509, 15.584], [7.812, 7.254, 13.936], [6.741, 7.504, 16.589], [8.423, 10.369, 17.184], [0.91, 6.865, 15.866], [5.785, 7.235, 17.584], [2.921, 9.629, 14.153], [8.091, 7.15, 16.718], [3.917, 8.699, 17.956], [7.662, 3.262, 12.897], [4.396, 5.237, 17.715], [-0.025, 8.702, 19.934], [3.088, 10.34, 11.171], [8.011, 1.073, 19.562], [-0.259, 4.972, 16.074], [3.002, 6.58, 15.056], [2.713, 10.596, 17.9], [0.158, 10.554, 18.225]]}, "run_times": ["melt and quench of 2 cells with the learned potential PET-MAD, 64 runs (164 atoms): 2,567 to 9,556 s each on 4 vCPUs (AMD EPYC, Intel Xeon).", "r²SCAN relaxation in VASP, 128 runs (164 atoms): 756 to 5,720 s each on 16 vCPUs (AMD EPYC, Intel Xeon).", "HSE06 single point in VASP, 4 runs (164 atoms): 1,456 to 2,248 s each on 16 vCPUs (AMD EPYC, Intel Xeon)."]}